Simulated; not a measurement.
{"formula": "Cu2ZnIrO6", "space_group": "P1", "property": "magnetic ground state among collinear orders", "method": {"name": "r²SCAN+U (U = 3 eV on Cu)", "program": "dft", "known_error": "It can choose the wrong order, or give one to a crystal that really has none, and on three antiferromagnets of divalent Cu in our tests, r²SCAN with a U made the strongest coupling 1.3 to 1.9 times the measured one. Its competing phases and elements may have used any of our builds. Put on one zero, their energies agreed within 0.13 meV per atom in nine of ten, but about one magnetic run in fifty ended in another state."}, "notes": ["The moments are spins alone, and a site's is that within a sphere whose radius is about 0.4 of its atom's shortest bond. That holds only a third to three quarters of a 4d or 5d ion's spin.", "A label such as Cu1 counts that element's sites, in the structure's order.", "The values with spin–orbit coupling rest on a further run, with no atom moved and the spins started along c. All the others leave it out.", "The ground state's two gaps alone don't show whether spin–orbit coupling has inverted the bands.", "With spin–orbit coupling a gap in r²SCAN+U is usually too narrow, unless the bands are inverted, so it needn't be nearer the real one than the gap without.", "The magnetic orders were compared without spin–orbit coupling, which is strong on Ir, and can change which is lowest.", "Where Cu is beyond divalent, the gap and the moments can be false: r²SCAN with a U gave both to LaCuO₃, whose films are paramagnetic metals (Wang et al., arXiv:2504.07369, 2025).", "With a U, an order of the d orbitals can distort a crystal far more than it really does."], "caution": "Some of these results are doubtful; see the notes after them.", "structure": {"cell": {"a": 5.028, "b": 5.096, "c": 5.379, "alpha": 95.31, "beta": 114.74, "gamma": 115}, "sites": [["Cu", "1a", 0, 0, 0], ["Cu", "1a", 0.0428, 0.5257, 0.5557], ["Zn", "1a", 0.5218, 0.7884, 0.3492], ["Ir", "1a", 0.6347, 0.3267, 0.9504], ["O", "1a", 0.0906, 0.3904, 0.223], ["O", "1a", 0.2051, 0.2744, 0.7389], ["O", "1a", 0.4589, 0.0873, 0.1709], ["O", "1a", 0.5596, 0.953, 0.7272], ["O", "1a", 0.8121, 0.6926, 0.2623], ["O", "1a", 0.8251, 0.5826, 0.7634]], "relaxed_in": "r²SCAN+U (U = 3 eV on Cu)", "starting_structure": "a calculated one from the Alexandria database"}, "values": {"magnetic_order": "antiferromagnetic", "kind_of_order_is_decided_in_this_method": true, "net_moment_μB_per_formula_unit": 0.0, "site_moments_μB": {"Cu1": [0.67, -0.67], "Cu2": [0.59, -0.59], "Ir": [0.92, -0.92], "O3": [0.14, -0.14], "O1": [0.06, -0.06], "O6": [0.09, -0.09], "O4": [0.2, -0.2], "O2": [0.35, -0.35]}, "with_spin_orbit": {"sizes_of_spin_moments_μB": {"Cu": 0.62, "Ir": 0.85, "O": {"from": 0.01, "to": 0.33}}}, "without_it_on_the_same_k_points": {"sizes_of_spin_moments_μB": {"Cu": 0.63, "Ir": 0.92, "O": {"from": 0.0, "to": 0.35}}}, "list_of_orders_from_another_structure_or_filling": [{"order": "the ground state's order (spins opposed in all of the Cu–Ir pairs at 2.80 Å, 1/3 at 3.01 Å, 2/3 at 3.51 Å and 2/3 of the Cu–Cu pairs at 3.95 Å)", "energy_meV_per_magnetic_atom": -51}, {"order": "spins opposed in none of the Cu–Ir pairs at 2.80 Å, all at 3.01 Å, none at 3.51 Å and all of the Cu–Cu pairs at 3.95 Å (0.6 μB on Ir)", "energy_meV_per_magnetic_atom": -15.7}, {"order": "spins opposed in all of the Cu–Ir pairs at 2.80 Å, all at 3.01 Å, none at 3.51 Å and none of the Cu–Cu pairs at 3.95 Å (0.6 μB on Ir)", "energy_meV_per_magnetic_atom": -7.5}, {"order": "parallel spins", "energy_meV_per_magnetic_atom": 0}, {"order": "Cu opposed to Ir (spins opposed in all of the Cu–Ir pairs at 2.80 Å, all at 3.01 Å, all at 3.51 Å and none of the Cu–Cu pairs at 3.95 Å) (0.3 to 0.6 μB on Cu and 0.7 μB on Ir)", "energy_meV_per_magnetic_atom": 16.3}]}, "ground_state": {"method": "r²SCAN+U", "program": "dft", "energy_above_hull_meV_per_atom": 78}, "notes_on_the_results": {"notes": ["By their coarse meshes of k-points, the list's energies can be several meV off.", "The runs in the list of orders had another structure, spin state or filling of the orbitals than the ground state, so their energies don't measure the coupling of its spins.", "The crystal's relaxation began in space group R3 with 10 atoms in the primitive cell, and didn't keep that symmetry.", "Spins are opposed in all of the Cu2–Ir pairs at 2.81 Å and in none of the Cu1–Ir pairs at 2.91 Å. The spins form (0 1 −2) layers 1.0 to 1.4 Å apart, two up and two down.", "This is the lowest state found from 24 collinear starts. The list's distances and energies, per Cu or Ir atom, are from rougher runs with fewer k-points, on one structure from earlier in the search, far from the final one. With the two compared states relaxed and with the full k-points, this state lies 100 meV per Cu or Ir atom below parallel spins. The list leaves out further states, from +5.0 up. In the list, the states at −15.7, −7.5, 0 and +16.3 are metals.", "Parallel spins gain 36 meV per Cu or Ir atom by a distortion that changes the crystal's symmetry, to which an opposed order led, and the comparison allows for that.", "The electrons with a U may settle in several states, and this is the lowest that a search found in this cell. The orbitals with a U have less symmetry than the starting structure, and the atoms were free to follow.", "The crystal has moments on Ir, which has no U, and in our tests on such compounds the gap in r²SCAN+U was typically a third of HSE06's."]}}